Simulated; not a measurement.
{"formula": "C3H6O2", "space_group": "Pnma", "property": "Bader charges", "method": {"name": "r²SCAN+rVV10, with Bader's analysis of the density", "program": "our DFT code", "known_error": "In our tests on over 100 crystals, our DFT code's and VASP's mean charges of an element differed by 0.01 e in the median, and by about 0.3 e at most, in perchlorates, where our DFT code's match a calculation with all the electrons."}, "notes": ["Sites are numbered by element in the order of the structure's list, and are given only where an element's atoms differ by 0.05 e or more.", "A Bader charge is not an oxidation state: in a salt it's usually smaller, and in an alloy it also counts how the atoms share the space.", "Our own script averages the atoms' charges, and gives any maximum of the density on a bond between two like atoms of a non-metal or metalloid to those atoms.", "The remaining notes are on the crystal's structure and ground state.", "In a crystal of molecules, the gap in r²SCAN+rVV10 was typically 35 to 45% narrower than by G₀W₀ in our tests."], "structure": {"cell": {"a": 5.396, "b": 6.184, "c": 10.686}, "sites": [["C", "4c", 0.0681, 0.25, 0.502], ["C", "4c", 0.1646, 0.25, 0.6333], ["C", "4c", 0.2599, 0.25, 0.4009], ["H", "4c", 0.277, 0.25, 0.2196], ["H", "4c", 0.3665, 0.25, 0.6355], ["H", "8d", 0.0947, 0.107, 0.6818], ["H", "8d", 0.1206, 0.6081, 0.9159], ["O", "4c", 0.1468, 0.25, 0.283], ["O", "4c", 0.3469, 0.25, 0.0224]], "relaxed_in": "r²SCAN+rVV10", "starting_structure": "a measured one from the Crystallography Open Database"}, "values": {"mean_charges_e": {"C": 0.49, "H": 0.16, "O": -1.21}, "charges_of_unlike_sites_e": {"C1": 1.01, "C2": -0.07, "C3": 0.52, "H1": 0.63, "H2": 0.04, "H3": 0.08, "H4": 0.07}, "mean_basin_volumes_Å3": {"C": 7.9, "H": 5.6, "O": 16.0}}, "ground_state": {"method": "r²SCAN+rVV10", "program": "our DFT code", "energy_above_hull_meV_per_atom": 177, "magnetic_order": "none"}, "notes_on_the_results": {"notes": ["The remaining notes are on the crystal's structure and ground state.", "Its volume ends 7% smaller than in the measured structure from which it began. The calculation leaves out thermal and zero-point expansion.", "Another structure of this formula, a measured one (COD 5000204) in space group P2_1/c, made of separate C₃H₆O₂ molecules whose atoms are bonded differently, lies 87 meV per atom below the crystal."]}, "run_times": {"this_property": ["Our DFT code, r²SCAN+rVV10 single point with Bader charges (44 atoms, 108 k-points): 8 s on 16 vCPUs (AMD EPYC)."]}}